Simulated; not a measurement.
{"formula": "Tb3Si2O6Cl5", "space_group": "C2/m", "property": "infrared spectrum", "method": {"name": "r²SCAN, from the harmonic vibrations at Γ and the Born charges", "program": "our DFT code", "known_error": "In our tests of r²SCAN on 200 measured infrared and Raman lines of 41 crystals, half of the frequencies were within 1.6% and nine in ten within 7%, soft ones worst, but no intensity was compared with a measurement; none of those tests used our PAW files with 4f in the core."}, "notes": ["By symmetry, the optical modes are 24Ag + 21Bg, seen in Raman spectra alone; and 22Au + 26Bu, seen in infrared spectra alone.", "Only a few kinds of bond are examined in naming a mode's motion, so it may also stretch others.", "The lines are at their harmonic, transverse frequencies, and a negative one is imaginary. Stability away from Γ wasn't calculated. Intensities are areas, averaged over directions and for a mole of the formula as it's written. A relative one has the largest as 100, and is null where symmetry forbids the line. Brackets give the direction of the field that is absorbed. Only the main shares of the kinetic energy are given.", "The remaining notes are on the crystal's structure and ground state.", "Tb is calculated as trivalent, with its 4f electrons held in the core, so their moment and levels are left out. Its PAW file is pslibrary's, regenerated with an added f projector that was set by agreement with VASP.", "Tb's filled 4f level can really lie above the anions' bands, and narrow the gap greatly.", "The gap in r²SCAN is usually too narrow, unless a real 4f level lies inside it."], "caution": "Some of these results are doubtful; see the notes after them.", "values": {"infrared_active_lines": 48, "strongest_line_cm-1": null, "as_calculated_for_the_unstable_structure": {"strongest_line_cm-1": 969, "its_intensity_km_per_mol": 2243, "total_intensity_km_per_mol": 9625, "highest_polar_longitudinal_frequency_cm-1": 1152, "lines": [{"frequency_cm-1": -111, "symmetry": "Bu (⊥ b)", "relative_intensity": 6, "raman_active": false, "kinetic_energy": "Tb 50%, O 47%"}, {"frequency_cm-1": 43, "symmetry": "Bg", "relative_intensity": null, "raman_active": true, "kinetic_energy": "Tb 59%, O 28%"}, {"frequency_cm-1": 44, "symmetry": "Bu (⊥ b)", "relative_intensity": 0, "raman_active": false, "kinetic_energy": "Cl 97%"}, {"frequency_cm-1": 48, "symmetry": "Au (∥ b)", "relative_intensity": 0, "raman_active": false, "kinetic_energy": "Tb 78%, Cl 19%"}, {"frequency_cm-1": 50, "symmetry": "Bg", "relative_intensity": null, "raman_active": true, "kinetic_energy": "Tb 59%, O 26%"}, {"frequency_cm-1": 54, "symmetry": "Ag", "relative_intensity": null, "raman_active": true, "kinetic_energy": "Cl 96%"}, {"frequency_cm-1": 62, "symmetry": "Ag", "relative_intensity": null, "raman_active": true, "kinetic_energy": "Cl 93%"}, {"frequency_cm-1": 64, "symmetry": "Bu (⊥ b)", "relative_intensity": 0, "raman_active": false, "kinetic_energy": "Cl 74%, Tb 25%"}, {"frequency_cm-1": 69, "symmetry": "Bu (⊥ b)", "relative_intensity": 3, "raman_active": false, "kinetic_energy": "Cl 78%, Tb 19%"}, {"frequency_cm-1": 74, "symmetry": "Bu (⊥ b)", "relative_intensity": 2, "raman_active": false, "kinetic_energy": "Cl 73%, Tb 20%"}, {"frequency_cm-1": 75, "symmetry": "Au (∥ b)", "relative_intensity": 0, "raman_active": false, "kinetic_energy": "Tb 87%"}, {"frequency_cm-1": 78, "symmetry": "Ag", "relative_intensity": null, "raman_active": true, "kinetic_energy": "Cl 59%, Tb 34%"}, {"frequency_cm-1": 79, "symmetry": "Bg", "relative_intensity": null, "raman_active": true, "kinetic_energy": "Cl 92%"}, {"frequency_cm-1": 81, "symmetry": "Ag", "relative_intensity": null, "raman_active": true, "kinetic_energy": "Cl 95%"}, {"frequency_cm-1": 88, "symmetry": "Bu (⊥ b)", "relative_intensity": 0, "raman_active": false, "kinetic_energy": "Cl 96%"}, {"frequency_cm-1": 90, "symmetry": "Au (∥ b)", "relative_intensity": 0, "raman_active": false, "kinetic_energy": "Tb 93%"}, {"frequency_cm-1": 93, "symmetry": "Ag", "relative_intensity": null, "raman_active": true, "kinetic_energy": "Cl 58%, Tb 38%"}, {"frequency_cm-1": 94, "symmetry": "Bu (⊥ b)", "relative_intensity": 0, "raman_active": false, "kinetic_energy": "Cl 97%"}, {"frequency_cm-1": 95, "symmetry": "Ag", "relative_intensity": null, "raman_active": true, "kinetic_energy": "Cl 61%, Tb 34%"}, {"frequency_cm-1": 96, "symmetry": "Au (∥ b)", "relative_intensity": 3, "raman_active": false, "kinetic_energy": "Cl 62%, Tb 35%"}, {"frequency_cm-1": 110, "symmetry": "Ag", "relative_intensity": null, "raman_active": true, "kinetic_energy": "Cl 94%"}, {"frequency_cm-1": 111, "symmetry": "Au (∥ b)", "relative_intensity": 0, "raman_active": false, "kinetic_energy": "Tb 48%, O 20%, Cl 17%"}, {"frequency_cm-1": 114, "symmetry": "Bu (⊥ b)", "relative_intensity": 2, "raman_active": false, "kinetic_energy": "Cl 90%"}, {"frequency_cm-1": 119, "symmetry": "Bg", "relative_intensity": null, "raman_active": true, "kinetic_energy": "Tb 84%"}, {"frequency_cm-1": 122, "symmetry": "Ag", "relative_intensity": null, "raman_active": true, "kinetic_energy": "Cl 95%"}, {"frequency_cm-1": 127, "symmetry": "Bu (⊥ b)", "relative_intensity": 2, "raman_active": false, "kinetic_energy": "O 38%, Tb 33%, Cl 23%"}, {"frequency_cm-1": 134, "symmetry": "Ag", "relative_intensity": null, "raman_active": true, "kinetic_energy": "Tb 57%, O 24%, Cl 16%"}, {"frequency_cm-1": 140, "symmetry": "Au (∥ b)", "relative_intensity": 0, "raman_active": false, "kinetic_energy": "Tb 79%"}, {"frequency_cm-1": 146, "symmetry": "Bu (⊥ b)", "relative_intensity": 0, "raman_active": false, "kinetic_energy": "Tb 52%, Cl 32%, O 16%"}, {"frequency_cm-1": 148, "symmetry": "Bg", "relative_intensity": null, "raman_active": true, "kinetic_energy": "Cl 39%, Tb 34%, O 26%"}, {"frequency_cm-1": 155, "symmetry": "Ag", "relative_intensity": null, "raman_active": true, "kinetic_energy": "Tb 50%, Cl 25%, O 24%"}, {"frequency_cm-1": 157, "symmetry": "Bu (⊥ b)", "relative_intensity": 6, "raman_active": false, "kinetic_energy": "Tb 63%, Cl 32%"}, {"frequency_cm-1": 157, "symmetry": "Au (∥ b)", "relative_intensity": 8, "raman_active": false, "kinetic_energy": "Tb 51%, Cl 21%, O 21%"}, {"frequency_cm-1": 161, "symmetry": "Bu (⊥ b)", "relative_intensity": 2, "raman_active": false, "kinetic_energy": "Tb 67%, Cl 27%"}, {"frequency_cm-1": 167, "symmetry": "Bg", "relative_intensity": null, "raman_active": true, "kinetic_energy": "O 59%, Si 33%", "motion": "turns Si₄O₁₂ groups"}, {"frequency_cm-1": 172, "symmetry": "Bu (⊥ b)", "relative_intensity": 13, "raman_active": false, "kinetic_energy": "Cl 66%, Tb 29%"}, {"frequency_cm-1": 173, "symmetry": "Au (∥ b)", "relative_intensity": 0, "raman_active": false, "kinetic_energy": "Cl 64%, Tb 28%"}, {"frequency_cm-1": 179, "symmetry": "Ag", "relative_intensity": null, "raman_active": true, "kinetic_energy": "O 64%, Tb 26%"}, {"frequency_cm-1": 183, "symmetry": "Bg", "relative_intensity": null, "raman_active": true, "kinetic_energy": "Cl 60%, Tb 24%"}, {"frequency_cm-1": 194, "symmetry": "Ag", "relative_intensity": null, "raman_active": true, "kinetic_energy": "O 60%, Tb 26%", "motion": "bends Si₄O₁₂ groups"}, {"frequency_cm-1": 195, "symmetry": "Bu (⊥ b)", "relative_intensity": 1, "raman_active": false, "kinetic_energy": "O 61%, Tb 34%", "motion": "bends Si₄O₁₂ groups"}, {"frequency_cm-1": 199, "symmetry": "Bu (⊥ b)", "relative_intensity": 17, "raman_active": false, "kinetic_energy": "Tb 51%, Cl 24%, O 18%"}, {"frequency_cm-1": 216, "symmetry": "Au (∥ b)", "relative_intensity": 7, "raman_active": false, "kinetic_energy": "Cl 47%, O 45%"}, {"frequency_cm-1": 216, "symmetry": "Bu (⊥ b)", "relative_intensity": 0, "raman_active": false, "kinetic_energy": "Cl 36%, Si 35%, O 25%"}, {"frequency_cm-1": 217, "symmetry": "Ag", "relative_intensity": null, "raman_active": true, "kinetic_energy": "Cl 94%"}, {"frequency_cm-1": 222, "symmetry": "Bg", "relative_intensity": null, "raman_active": true, "kinetic_energy": "Cl 92%"}, {"frequency_cm-1": 226, "symmetry": "Au (∥ b)", "relative_intensity": 5, "raman_active": false, "kinetic_energy": "Cl 84%"}, {"frequency_cm-1": 234, "symmetry": "Au (∥ b)", "relative_intensity": 0, "raman_active": false, "kinetic_energy": "O 52%, Cl 40%"}, {"frequency_cm-1": 238, "symmetry": "Au (∥ b)", "relative_intensity": 1, "raman_active": false, "kinetic_energy": "O 61%, Cl 34%", "motion": "bends Si₄O₁₂ groups"}, {"frequency_cm-1": 240, "symmetry": "Bg", "relative_intensity": null, "raman_active": true, "kinetic_energy": "Cl 77%"}, {"frequency_cm-1": 244, "symmetry": "Ag", "relative_intensity": null, "raman_active": true, "kinetic_energy": "Cl 82%"}, {"frequency_cm-1": 244, "symmetry": "Bg", "relative_intensity": null, "raman_active": true, "kinetic_energy": "O 77%, Cl 18%", "motion": "turns Si₄O₁₂ groups"}, {"frequency_cm-1": 246, "symmetry": "Au (∥ b)", "relative_intensity": 21, "raman_active": false, "kinetic_energy": "Cl 71%, O 19%"}, {"frequency_cm-1": 246, "symmetry": "Bu (⊥ b)", "relative_intensity": 12, "raman_active": false, "kinetic_energy": "O 75%, Tb 16%"}, {"frequency_cm-1": 250, "symmetry": "Ag", "relative_intensity": null, "raman_active": true, "kinetic_energy": "O 68%, Cl 17%", "motion": "turns Si₄O₁₂ groups"}, {"frequency_cm-1": 262, "symmetry": "Bg", "relative_intensity": null, "raman_active": true, "kinetic_energy": "Cl 90%"}, {"frequency_cm-1": 264, "symmetry": "Bg", "relative_intensity": null, "raman_active": true, "kinetic_energy": "Si 46%, O 38%", "motion": "bends Si₄O₁₂ groups"}, {"frequency_cm-1": 278, "symmetry": "Bu (⊥ b)", "relative_intensity": 0, "raman_active": false, "kinetic_energy": "O 87%", "motion": "bends Si₄O₁₂ groups"}, {"frequency_cm-1": 285, "symmetry": "Au (∥ b)", "relative_intensity": 0, "raman_active": false, "kinetic_energy": "Cl 93%"}, {"frequency_cm-1": 289, "symmetry": "Ag", "relative_intensity": null, "raman_active": true, "kinetic_energy": "O 93%", "motion": "bends Si₄O₁₂ groups"}, {"frequency_cm-1": 295, "symmetry": "Bg", "relative_intensity": null, "raman_active": true, "kinetic_energy": "Cl 91%"}, {"frequency_cm-1": 381, "symmetry": "Au (∥ b)", "relative_intensity": 0, "raman_active": false, "kinetic_energy": "O 76%, Si 15%", "motion": "bends Si₄O₁₂ groups"}, {"frequency_cm-1": 388, "symmetry": "Au (∥ b)", "relative_intensity": 1, "raman_active": false, "kinetic_energy": "O 86%", "motion": "bends Si₄O₁₂ groups"}, {"frequency_cm-1": 403, "symmetry": "Bg", "relative_intensity": null, "raman_active": true, "kinetic_energy": "O 63%, Si 34%", "motion": "bends Si₄O₁₂ groups"}, {"frequency_cm-1": 411, "symmetry": "Bu (⊥ b)", "relative_intensity": 0, "raman_active": false, "kinetic_energy": "O 96%", "motion": "bends Si₄O₁₂ groups"}, {"frequency_cm-1": 414, "symmetry": "Ag", "relative_intensity": null, "raman_active": true, "kinetic_energy": "O 79%, Si 20%", "motion": "bends Si₄O₁₂ groups"}, {"frequency_cm-1": 416, "symmetry": "Ag", "relative_intensity": null, "raman_active": true, "kinetic_energy": "O 94%", "motion": "bends Si₄O₁₂ groups"}, {"frequency_cm-1": 416, "symmetry": "Bu (⊥ b)", "relative_intensity": 9, "raman_active": false, "kinetic_energy": "O 91%", "motion": "bends Si₄O₁₂ groups"}, {"frequency_cm-1": 427, "symmetry": "Bg", "relative_intensity": null, "raman_active": true, "kinetic_energy": "O 67%, Si 31%", "motion": "bends Si₄O₁₂ groups"}, {"frequency_cm-1": 478, "symmetry": "Au (∥ b)", "relative_intensity": 13, "raman_active": false, "kinetic_energy": "O 68%, Si 30%", "motion": "bends Si₄O₁₂ groups"}, {"frequency_cm-1": 479, "symmetry": "Au (∥ b)", "relative_intensity": 0, "raman_active": false, "kinetic_energy": "O 56%, Si 40%", "motion": "bends Si₄O₁₂ groups"}, {"frequency_cm-1": 489, "symmetry": "Bg", "relative_intensity": null, "raman_active": true, "kinetic_energy": "O 73%, Si 26%", "motion": "bends Si₄O₁₂ groups"}, {"frequency_cm-1": 489, "symmetry": "Ag", "relative_intensity": null, "raman_active": true, "kinetic_energy": "O 68%, Si 31%", "motion": "bends Si₄O₁₂ groups"}, {"frequency_cm-1": 501, "symmetry": "Bu (⊥ b)", "relative_intensity": 43, "raman_active": false, "kinetic_energy": "O 68%, Si 28%", "motion": "bends Si₄O₁₂ groups"}, {"frequency_cm-1": 523, "symmetry": "Ag", "relative_intensity": null, "raman_active": true, "kinetic_energy": "O 92%", "motion": "bends Si₄O₁₂ groups"}, {"frequency_cm-1": 533, "symmetry": "Bu (⊥ b)", "relative_intensity": 6, "raman_active": false, "kinetic_energy": "O 72%, Si 26%", "motion": "bends Si₄O₁₂ groups"}, {"frequency_cm-1": 559, "symmetry": "Bg", "relative_intensity": null, "raman_active": true, "kinetic_energy": "O 82%, Si 16%", "motion": "bends Si₄O₁₂ groups"}, {"frequency_cm-1": 598, "symmetry": "Ag", "relative_intensity": null, "raman_active": true, "kinetic_energy": "Si 56%, O 44%", "motion": "stretches Si–O symmetrically"}, {"frequency_cm-1": 623, "symmetry": "Au (∥ b)", "relative_intensity": 0, "raman_active": false, "kinetic_energy": "Si 73%, O 26%", "motion": "stretches Si–O"}, {"frequency_cm-1": 722, "symmetry": "Bu (⊥ b)", "relative_intensity": 26, "raman_active": false, "kinetic_energy": "Si 53%, O 47%", "motion": "stretches Si–O"}, {"frequency_cm-1": 806, "symmetry": "Ag", "relative_intensity": null, "raman_active": true, "kinetic_energy": "Si 71%, O 29%", "motion": "stretches Si–O"}, {"frequency_cm-1": 872, "symmetry": "Bg", "relative_intensity": null, "raman_active": true, "kinetic_energy": "O 82%, Si 18%", "motion": "stretches Si–O symmetrically"}, {"frequency_cm-1": 910, "symmetry": "Au (∥ b)", "relative_intensity": 27, "raman_active": false, "kinetic_energy": "O 77%, Si 22%", "motion": "stretches Si–O symmetrically"}, {"frequency_cm-1": 957, "symmetry": "Bu (⊥ b)", "relative_intensity": 22, "raman_active": false, "kinetic_energy": "O 67%, Si 33%", "motion": "stretches Si–O symmetrically"}, {"frequency_cm-1": 969, "symmetry": "Bu (⊥ b)", "relative_intensity": 100, "raman_active": false, "kinetic_energy": "O 56%, Si 44%", "motion": "stretches Si–O antisymmetrically"}, {"frequency_cm-1": 972, "symmetry": "Ag", "relative_intensity": null, "raman_active": true, "kinetic_energy": "O 55%, Si 45%", "motion": "stretches Si–O antisymmetrically"}, {"frequency_cm-1": 1007, "symmetry": "Ag", "relative_intensity": null, "raman_active": true, "kinetic_energy": "O 71%, Si 29%", "motion": "stretches Si–O symmetrically"}, {"frequency_cm-1": 1019, "symmetry": "Au (∥ b)", "relative_intensity": 0, "raman_active": false, "kinetic_energy": "O 61%, Si 39%", "motion": "stretches Si–O antisymmetrically"}, {"frequency_cm-1": 1034, "symmetry": "Bg", "relative_intensity": null, "raman_active": true, "kinetic_energy": "O 61%, Si 39%", "motion": "stretches Si–O antisymmetrically"}, {"frequency_cm-1": 1067, "symmetry": "Bg", "relative_intensity": null, "raman_active": true, "kinetic_energy": "O 79%, Si 21%", "motion": "stretches Si–O antisymmetrically"}, {"frequency_cm-1": 1109, "symmetry": "Au (∥ b)", "relative_intensity": 37, "raman_active": false, "kinetic_energy": "O 79%, Si 21%", "motion": "stretches Si–O"}, {"frequency_cm-1": 1116, "symmetry": "Bg", "relative_intensity": null, "raman_active": true, "kinetic_energy": "O 88%", "motion": "stretches Si–O"}, {"frequency_cm-1": 1132, "symmetry": "Bu (⊥ b)", "relative_intensity": 31, "raman_active": false, "kinetic_energy": "O 84%, Si 15%", "motion": "stretches Si–O"}]}}, "structure": {"cell": {"a": 10.576, "b": 10.418, "c": 11.677, "beta": 103.21}, "sites": [["Tb", "4e", 0.25, 0.25, 0], ["Tb", "8j", 0.1669, 0.2486, 0.6694], ["Si", "8j", 0.0363, 0.1453, 0.144], ["O", "4g", 0, 0.142, 0], ["O", "4i", 0.0479, 0, 0.1935], ["O", "8j", 0.0872, 0.2187, 0.8281], ["O", "8j", 0.1744, 0.2177, 0.1718], ["Cl", "4i", 0.2233, 0, 0.6658], ["Cl", "4i", 0.3133, 0, 0.0029], ["Cl", "4i", 0.3779, 0, 0.3581], ["Cl", "8j", 0.1055, 0.2189, 0.4201]], "relaxed_in": "r²SCAN", "starting_structure": "a calculated one from the Materials Project"}, "ground_state": {"method": "r²SCAN", "program": "our DFT code", "energy_above_hull_meV_per_atom": 0, "magnetic_order_without_4f_moments": "none"}, "notes_on_the_results": {"notes": ["No line or strength counts as a value, since the structure is unstable.", "The Born charges, as means over directions and each element's atoms, are 3.96 for Tb, 3.46 for Si, −2.05 for O and −1.29 for Cl. A line's dipole needn't follow from the mean Born charges, since their principal values run from −3.13 to −1.13 for O and from −2.78 to −0.55 for Cl.", "An imaginary frequency means that in r²SCAN the crystal would distort along that vibration. Moving the atoms along the vibration at 111i cm⁻¹ would lower the space group to Cm."]}, "run_times": {"this_property": ["Our DFT code, r²SCAN DFPT Γ-point phonons, permittivity and Born charges with their ground state (32 atoms, 18 k-points, 4×4×4 k-mesh for the field's response in a reduced basis): 28 min on 16 vCPUs (Intel Xeon)."]}}